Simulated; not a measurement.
{"formula": "Cd2SnO4", "space_group": "Pbam", "property": "relaxed structure and ground state", "method": {"name": "AM05", "program": "VASP 6.6.1", "in_general": "The crystal is relaxed with density functional theory in VASP, a plane-wave PAW code, using AM05, a GGA functional, with spin. DFT starts from a learned potential's guess (PET-MAD or PET-OMat) where that lies near the starting structure, and from the starting structure too where the guess goes far. A few collinear magnetic orders are tried wherever a moment survives, and the relaxation keeps the starting symmetry unless such an order lowers it. All this is at 0 K, for perfectly ordered crystals, without zero-point energy, spin–orbit coupling, a Hubbard U or long-range dispersion forces. VASP gives the energies, forces and stresses, and our own optimiser moves the atoms and the cell, with the stress corrected for the finite cutoff."}, "structure": {"cell": {"a": 5.57, "b": 9.961, "c": 3.2}, "sites": [["Cd", "4g", 0.0602, 0.3235, 0], ["Sn", "2b", 0, 0, 0.5], ["O", "4g", 0.2368, 0.039, 0], ["O", "4h", 0.1347, 0.8074, 0.5]], "relaxed_in": "AM05", "starting_structure": "a measured one from the Crystallography Open Database", "before_relaxation": {"space_group": "Pbam", "cell": {"a": 5.546, "b": 9.888, "c": 3.193}, "sites": [["Cd", "4g", 0.058, 0.32, 0], ["Sn", "2b", 0, 0, 0.5], ["O", "4g", 0.21, 0.05, 0], ["O", "4h", 0.13, 0.81, 0.5]]}}, "values": {"volume_Å3_per_atom": 12.68, "density_g_per_cm3": 7.62, "band_gap_eV": 0.56, "least_direct_gap_eV": 0.57, "magnetic_order": "none"}, "measured": ["Measured at an unlisted temperature: a = 5.546 Å, b = 9.888 Å and c = 3.193 Å (Trömel, Zeitschrift für anorganische und allgemeine Chemie 371, 237, 1969; COD 1522049). The relaxed volume is 1.4% larger. In the measured cell, the relaxed fractional coordinates put every atom within 0.19 Å of its measured place."], "notes_on_the_results": {"notes": ["Relaxed Cd₂SnO₄: space group Pbam, 14 atoms in the primitive cell, 12.68 Å³ per atom, 7.62 g/cm³", "Neighbours: Cd has 7 O (6 at 2.26 to 2.43 and 1 at 3.00 Å). Sn has 6 O (2 at 2.06 and 4 at 2.11 Å) [SnO₆ octahedron, angles 81 to 99°]. O1 has 2 Sn at 2.11 Å and 3 Cd (1 at 2.26, 1 at 2.43 and 1 at 3.00 Å). O2 has 1 Sn at 2.06 Å and 4 Cd (2 at 2.33 and 2 at 2.34 Å). The shortest Cd–Cd distance is 3.15 Å, Sn–Sn 3.20 Å and Cd–Sn 3.41 Å.", "DFT ends in this structure both from the starting structure and from a learned potential's guess.", "Elemental O couldn't be calculated in AM05, so there is no formation energy.", "Magnetism: no moments survive from a start with parallel spins.", "Band gap (AM05): 0.56 eV, indirect, from the zone-boundary point k = (0, 0, 0.5) to Γ. The least direct gap is 0.57 eV, at Γ. Here k is in the reciprocal axes of the conventional cell."]}, "run_times": {"this_calculation": ["VASP, AM05 single point, 5 runs (14 atoms): from 63 s (112 k-points) to 2.1 min (128 k-points) on 16 vCPUs, summing to 7.0 min.", "The learned potential PET-OMat, finite-difference Hessian to precondition DFT's relaxation, 2 runs (14 atoms): 10 s each on 4 vCPUs (AMD EPYC).", "VASP, AM05 relaxation, 2 runs (14 atoms): 2.0 min (60 k-points, 3 steps) and 3.9 min (24 k-points, 6 steps) on 16 vCPUs (AMD EPYC).", "VASP, AM05 single point with band energies (14 atoms, 112 k-points, bands at 171 k-points): 3.3 min on 16 vCPUs (Intel Xeon).", "Together these used 4.4 vCPU-hours."]}}